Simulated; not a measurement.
{"formula": "RbYCoCl6", "space_group": "C2", "property": "magnetic ground state among collinear orders", "method": {"name": "r²SCAN+U+rVV10 (U = 2.3 eV on Co)", "program": "dft", "known_error": "On oxides and halides with a U in our tests, it told rightly whether a magnet has a net moment or is an antiferromagnet in 158 of 184, missed measured ordered moments by 0.3 μB on average, and gave an order to 10 of 11 that really have none. Its competing phases and elements may have used any of our builds. Put on one zero, their energies agreed within 0.13 meV per atom in nine of ten, but about one magnetic run in fifty ended in another state."}, "notes": ["The moments are spins alone, and a site's is that within a sphere whose radius is about 0.4 of its atom's shortest bond.", "A label such as Cl3 counts that element's sites, in the structure's order.", "The crystal's structure is within 0.1 Å of space group P312.", "In our tests on five chlorides and bromides, the gap in r²SCAN with a U was up to 1.5 eV too narrow.", "With a U, an order of the d orbitals can distort a crystal far more than it really does."], "caution": "Some of these results are doubtful; see the notes after them.", "values": {"magnetic_order": "ferromagnetic", "kind_of_order_is_decided_in_this_method": false, "net_moment_μB_per_formula_unit": 3.0, "magnetisation_T": 0.13, "site_moments_μB": {"Co": 2.69, "Cl3": 0.03, "Cl2": 0.03, "Cl1": 0.03}, "list_of_orders": [{"order": "spins opposed in all of the Co–Co pairs at 6.59 Å, half at 6.62 Å and all at 7.13 Å", "energy_meV_per_magnetic_atom": -0.1}, {"order": "spins opposed in all of the Co–Co pairs at 6.59 Å, half at 6.62 Å and none at 7.13 Å", "energy_meV_per_magnetic_atom": -0.1}, {"order": "spins opposed in none of the Co–Co pairs at 6.59 Å, all at 6.62 Å and all at 7.13 Å", "energy_meV_per_magnetic_atom": -0.1}, {"order": "spins opposed in none of the Co–Co pairs at 6.59 Å, all at 6.62 Å and none at 7.13 Å", "energy_meV_per_magnetic_atom": -0.1}, {"order": "parallel spins", "energy_meV_per_magnetic_atom": 0}]}, "structure": {"cell": {"a": 6.594, "b": 11.478, "c": 7.135, "beta": 90.09}, "sites": [["Rb", "2a", 0, 0, 0], ["Y", "2b", 0, 0.3338, 0.5], ["Co", "2b", 0, 0.6664, 0.5], ["Cl", "4c", 0.1248, 0.5097, 0.7071], ["Cl", "4c", 0.1688, 0.8106, 0.7032], ["Cl", "4c", 0.1988, 0.1798, 0.7038]], "relaxed_in": "r²SCAN+U+rVV10 (U = 2.3 eV on Co)", "starting_structure": "a calculated one from the Alexandria database"}, "ground_state": {"method": "r²SCAN+U+rVV10", "program": "dft", "energy_above_hull_meV_per_atom": 42}, "notes_on_the_results": {"notes": ["By their coarse meshes of k-points, the list's energies can be several meV off.", "The lowest orders that were compared lie within 1 meV per magnetic atom of each other, so in this method the crystal would order only below about 10 K, if at all, unless other pairs of spins couple more strongly.", "The crystal's relaxation began in space group P312 with 9 atoms in the primitive cell, and didn't keep that symmetry.", "The magnetic order is undecided, since the lowest states are too close to rank with confidence. One of them has opposed spins and no net moment, and the values are for another.", "No state is clearly lower than this one, of those found from seven collinear starts. The list's distances and energies, per Co, are from rougher runs with fewer k-points, on the structure relaxed from parallel spins. With the full k-points, and relaxed only where that promised a gain, the best other state lies 0.1 meV per Co lower. That is so slight that parallel spins are shown by convention. The list leaves out further states, from 0.0 up.", "The electrons with a U may settle in several states, and this is the lowest that a search found in this cell. The orbitals with a U have less symmetry than the starting structure, and the atoms were free to follow. A run that starts from free atoms' orbitals, with high parallel spins, ends instead in a metal. That lies 107 meV per atom above the lowest state that a search of the orbitals finds, with both on a starting guess that a learned potential had relaxed and DFT hadn't."]}}